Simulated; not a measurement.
{"formula": "La4Sb2PSe", "space_group": "P2/m", "property": "optical response and colour of a metal", "method": {"name": "r²SCAN+rVV10", "program": "dft", "known_error": "In our tests on 21 metals, its reflectance near 633 nm missed the measured one by 4 percentage points in the median, but by 19 to 28 in copper, TiN and AuAl₂, and in an earlier test by 38 in VN."}, "notes": ["The spectrum is that of independent particles, without local fields or spin–orbit coupling. The free electrons' damping isn't calculated, but taken as 0.1 eV. The transitions between bands are smeared by 0.1 eV, and their lifetimes, which would smooth peaks and dips, are left out.", "A reflectance is a flat surface's at normal incidence, and the colour is that of its mirror reflection in daylight. They and ε are means over polarisations. The film is free-standing and has that mean ε, and the sunlight is AM1.5G. The sphere is far smaller than the wavelength, and a value for a range is a mean over photon energy.", "r²SCAN+rVV10 misplaces the f levels of La, so the transitions from or to them are unreliable.", "The lowest plasmon is taken as the first energy at which ε₁ rises through zero with an ε₂ under 2, or under 5 if that zero is sharp. The strongest peak of energy loss can lie far higher."], "values": {"unscreened_plasma_energy_of_free_electrons_eV": 3.12, "polarisation_of_plasmon_and_onset": "none, as they are those of the mean ε", "lowest_plasmon_eV": 0.9, "interband_onset_eV": null, "width_of_clear_window_above_plasmon_eV": 0.17, "reflectance_percent": {"450 nm": 35, "550 nm": 32, "633 nm": 32, "650 nm": 32}, "permittivity_at_633_nm": {"ε1": 8.1, "ε2": 7.5}, "interband_ε2": {"0.5 eV": 1.2, "0.75 eV": 0.48, "1 eV": 0.73, "1.25 eV": 2.4, "1.5 eV": 5.4, "2 eV": 7.2, "3 eV": 9.2, "5 eV": 7.6}, "colour_CIELAB": {"L*": 63, "a*": 0, "b*": -4, "C*": 4}, "sunlight_absorbed_by_an_opaque_piece_percent": 65, "daylight_through_a_10_nm_film_percent": 47, "width_of_hyperbolic_range_eV": 0.0, "absorption_of_a_small_sphere_in_water_um2_per_um3": {"400 to 700 nm": 11, "700 to 1350 nm": 4.1}, "mean_interband_ε2_from_800_to_2500_nm": 1.8}, "structure": {"cell": {"a": 7.71, "b": 4.449, "c": 7.71, "beta": 109.31}, "sites": [["La", "2m", 0.2383, 0, 0.7332], ["La", "2n", 0.2471, 0.5, 0.2626], ["Sb", "1a", 0, 0, 0], ["Sb", "1e", 0.5, 0.5, 0], ["P", "1f", 0, 0.5, 0.5], ["Se", "1g", 0.5, 0, 0.5]], "relaxed_in": "r²SCAN+rVV10", "starting_structure": "a calculated one from the Alexandria database"}, "ground_state": {"method": "r²SCAN+rVV10", "program": "dft", "energy_above_hull_meV_per_atom": 31, "magnetic_order": "none"}, "notes_on_the_results": {"notes": ["With the transitions between bands, the lowest plasmon lies at 0.90 eV, where the mean ε₁ rises through zero and ε₂, with the free electrons' part, is 1.9.", "Up to 8 eV, the mean ε₂ of the transitions between bands has local peaks of 9.6 at 3.6 eV and 8.6 at 6.1 eV. It is already over 1 at 0.3 eV, the lowest energy that is looked at, so no onset is given. But it falls under 1 higher up. Counting only energies below 5 eV, it stays there longest from 0.53 eV, and that stretch ends at 1.07 eV. It stays under 1 from the plasmon up to 1.07 eV, which is a clear window of 0.17 eV.", "At 633 nm, depending on the polarisation, the reflectance runs from 29 to 36%, a contrast of 7 points.", "Between 0.5 and 5 eV, a small sphere of it in water absorbs with its most prominent peak at 0.81 eV, where its cross-section for each volume is 37 μm² per μm³ and ε is −3.2 + 2.0i for the polarisation that absorbs most. By 5 eV that cross-section has risen further, to 47. The sphere's plasmon needs ε₁ near −3.5 and a small ε₂.", "From 5.99 eV to 6.09 eV, ε₁ is negative for one polarisation and positive for another. But to count as hyperbolic it has to be larger in size than ε₂ in both, and no such range is 0.05 eV wide. Within that stretch it comes nearest at 6.06 eV, where ε is −0.20 + 8.3i at 35° from a and 0.24 + 9.0i along b."]}, "run_times": {"this_property": ["r²SCAN+rVV10 single point with independent-particle optics (8 atoms, 240 k-points, 120-point k-mesh for the optics, 165 bands, k·p interpolation between the k-points): 51 s on 16 vCPUs (AMD EPYC)."]}}